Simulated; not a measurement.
{"formula": "Rb2LiYAt6", "space_group": "Fm-3m", "property": "refractive index and optical absorption", "method": {"name": "r²SCAN+rVV10 by independent particles, moved to HSE06's gap, without excitons, local fields, phonons or spin–orbit coupling", "program": "dft", "known_error": "In our tests on 54 crystals with direct gaps over 1.2 eV, it missed the refractive index measured below the gap by 3% on average, while Abbe numbers were about a quarter too high, and absorption near the edge was often only half the measured."}, "notes": ["If p, d or f levels of At form a band edge, spin–orbit coupling mixes them, which can brighten a weak or forbidden transition, though not one that parity forbids.", "The onsets rest on HSE06's gap, which is too narrow in such halides, and leave out excitons, which lower a real edge and so take back part of that error. In our tests on five, that gap lay from 1.5 eV under the measured edge of absorption to 0.3 above it.", "The remaining notes are on the crystal's structure and ground state.", "Nearly all the compounds of At from which the hull is built are copies of like elements' compounds, so a missing competing phase is likelier than usual.", "Spin–orbit coupling, left out unless a result names it, is strong in At. In our r²SCAN tests it raised four astatides' formation energies by 0.2 eV per At atom, lowered KAtF₄'s by as much, and narrowed the astatides' gaps by up to 0.9 eV.", "The gap in r²SCAN+rVV10 is typically 20 to 30% too narrow, by our tests.", "With spin–orbit coupling a gap in r²SCAN+rVV10 is usually too narrow, so it needn't be nearer the real one than the gap without."], "caution": "Some of these results are doubtful; see the notes after them.", "structure": {"cell": {"a": 12.141}, "sites": [["Rb", "8c", 0.25, 0.25, 0.25], ["Li", "4a", 0, 0, 0], ["Y", "4b", 0.5, 0.5, 0.5], ["At", "24e", 0.2464, 0, 0]], "relaxed_in": "r²SCAN+rVV10", "starting_structure": "a guess, made by putting other elements into another crystal's structure, with its cell estimated from like compounds, by learned potentials and a fit to DFT's volumes"}, "values": {"refractive_index_at_long_wavelengths": 2.07, "electronic_permittivity": 4.29, "refractive_index_at_589_nm": 2.18, "abbe_number": 12, "onset_of_direct_absorption_at_1_per_μm_eV": 3.52, "onset_above_band_gap_eV": 0.14, "onset_of_direct_absorption_at_10_per_μm_eV": 3.78, "direct_absorption_at_589_nm_per_μm": 0, "efficiency_of_an_ideal_solar_cell_0.5_μm_thick_by_direct_absorption_percent": 1.2}, "ground_state": {"method": "r²SCAN+rVV10", "program": "dft", "energy_above_hull_meV_per_atom": 42, "magnetic_order": "none"}, "notes_on_the_results": {"notes": ["Every transition is moved up by 0.43 eV, which makes the least direct gap 3.38 eV, as in HSE06. That is also its band gap.", "The transition across r²SCAN+rVV10's least direct gap, at Γ, is forbidden or nearly so: its Kane energy 2|p|²/m is under 0.01 eV. The first transition at that point whose mean Kane energy is 1 eV or more lies 0.40 eV higher.", "Up to 10 eV, the mean ε₂, smoothed by 0.1 eV, has peaks of 6.5 at 4.0 eV, 7.3 at 6.6 eV and 3.6 at 9.5 eV.", "Spin–orbit coupling, which is left out, narrows the least direct gap by 0.69 eV, and may move the onsets by as much. The Abbe number would be lower, with the edge so near to blue light. A solar cell's efficiency could be far from this one."]}, "run_times": {"this_property": ["HSE06 single point with band energies (10 atoms, 3×3×3 k-mesh, bands at 3 k-points): 36 s on 16 vCPUs (Intel Xeon).", "r²SCAN+rVV10 single point with independent-particle optics, 2 runs (10 atoms, 4×4×4 k-mesh): 42 s (1 k-point for the optics, 34 empty bands) and 5.8 min (79 empty bands, k·p interpolation between the k-points) on 4 vCPUs (Intel Xeon).", "Together these used 35 vCPU-minutes."]}}